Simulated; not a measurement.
{"material": "amorphous SiO₂/largely crystalline HfO₂ with an oxide layer of 50% Ga and 50% V", "family": "dipole layers between amorphous silica and largely crystalline hafnia", "design": {"dopant": "V", "codopant": "Ga", "share": 50}, "added_cations_1e14_per_cm2": {"Ga": 3.63, "V": 3.63}, "method": "Learned potentials made this structure. NEP89 quenched the two films, and PET-MAD relaxed them, and then, with every mass set to 25 u, melted the middle of the stack at 5000 K, held it at 3200 K for 4.5 ps, cooled it to 1400 K in 9 ps and then to 100 K, and relaxed it. r²SCAN at 500 eV (PAW, Γ point, dipole correction) then relaxed it for up to 12 steps, towards 0.12 eV/Å. Atoms tagged 0 stayed where the potentials put them, and those tagged 2 moved as one body. The undoped stacks' and crystalline oxides' values were calculated beforehand in the DFT code, with the same PAW files. A threshold shift is the vacuum step of a blank, which is the same stack with a layer of HfO₂, less this stack's.", "check_against_measurements": "This method missed its check: for six elements, differences between mean shifts were 0.32 V off, where 0.25 was allowed and predicting no change gives 0.44. That supports a large change's direction, and not its size. The other quantities are unchecked. No measured shift was compared for Ga. No measured shift was compared for V.", "limits": "There is no silicon channel, gate metal or fixed charge, and the layer was put at the interface by hand. The potentials have no explicit long-range electrostatics. PET-MAD's energies favour large dipoles more than r²SCAN's do, so it probably exaggerates differences between layers. The slab's free faces can set its gap. The melt's height is fixed by an assumed volume for each oxide, which the added thickness mostly repeats.", "note": "This is one small glass. Its step scatters from glass to glass by 0.6 to 1.2 V, depending on the layer, so only the mean of many is a prediction. A state's shares are as the DFT code divides it among the atoms, and another division would give other shares.", "zero_of_the_shifts": "The blank only adds HfO₂ to HfO₂, which should shift nothing, yet its vacuum step lies 0.26 ± 0.05 V from that of the stack with no layer, for an unknown cause. So the zero of these shifts is unsure by about that much, and those from the blank were mostly more negative than the measured ones. This layer's mean shift is negative from the blank and positive from the stack with no layer, so the calculation doesn't show which way it moves a threshold.", "threshold_shift_of_all_cells_V": {"mean": -0.063, "standard_error": 0.073, "cells": 124, "mean_from_the_stack_with_no_layer": 0.216}, "r2SCAN": {"vacuum_step_hafnia_less_silica_eV": -2.297, "slab_gap_eV": 1.92, "highest_filled_state_shares": {"Si": 0.03, "O": 0.95, "Hf": 0.0, "Ga": 0.01, "V": 0.01}, "lowest_empty_state_shares": {"Si": 0.0, "O": 0.25, "Hf": 0.01, "Ga": 0.01, "V": 0.73}, "threshold_shift_V": 0.205, "largest_force_left_eV_per_angstrom": 0.052, "dopants": {"Ga": {"effective_coordination_number": 4.17, "oxygen_bond_angstrom": 1.866, "share_of_its_oxygens_on_Si": 0.39, "share_of_its_oxygens_on_Hf": 0.61}, "V": {"effective_coordination_number": 3.86, "oxygen_bond_angstrom": 1.723, "share_of_its_oxygens_on_Si": 0.07, "share_of_its_oxygens_on_Hf": 0.64}}, "Si_O_Si_bridges": 43, "oxygens_on_one_Si": 10, "O_O_bonds": 0}, "structure_from_the_learned_potentials": {"cell_angstrom": [10.5, 10.5, 29.0], "elements": "Si O Si Si Si O O O O Si O O Si O O O O O Si O O Si O O Si Si O Si O Si O O O O Si O O Si O Si O O O Si Si O Si Si Si O Si O O O Si O O O O O O O O Si O O O O O Si O O O Hf Hf Hf Hf Hf Hf O Hf O Hf O O O O O Hf Hf O O O O Hf O O O Hf O O O O O Hf O O O O Hf Hf Hf Hf O O O O O O O O Hf O Hf O O O Hf O O O O Hf O O O O Hf O Hf O O Hf O O O O O O O Ga Ga O O O V O O O O O O V O Ga V V Ga", "tags": "111101100011101111100011001001100010010001111001001111000110010000110111121221211111212122211222211112121211212212112211112112211122112222221222111111111111111111111111", "positions_angstrom": [[8.463, 9.446, 13.661], [8.762, 10.395, 12.369], [6.62, 7.956, 11.953], [0.779, 7.842, 9.775], [8.864, 7.868, 6.305], [10.308, 1.926, 11.68], [1.438, 6.478, 10.336], [5.533, 2.681, 6.642], [7.373, 4.471, 6.002], [2.384, 2.802, 8.858], [0.077, 6.919, 13.809], [9.308, 3.92, 10.256], [5.141, 5.153, 11.541], [10.433, 10.126, 8.533], [3.724, 9.828, 9.831], [8.755, 1.004, 9.808], [9.693, 7.784, 9.908], [3.332, 1.834, 9.697], [8.194, 7.455, 9.389], [9.747, 3.645, 5.353], [7.304, 3.575, 8.446], [9.928, 2.061, 5.733], [5.947, 6.461, 12.075], [9.846, 9.23, 14.512], [4.35, 5.27, 8.762], [6.373, 3.944, 7.152], [1.335, 9.106, 10.667], [0.784, 9.171, 7.521], [3.167, 4.187, 8.643], [3.036, 6.609, 10.461], [7.44, 2.583, 14.613], [6.188, 0.344, 5.623], [8.029, 0.079, 7.469], [1.421, 7.861, 8.206], [0.136, 3.373, 11.02], [2.064, 2.247, 7.394], [4.922, 0.519, 7.976], [4.637, 10.178, 13.23], [10.311, 8.581, 6.384], [8.949, 4.845, 6.135], [3.718, 6.763, 8.841], [9.275, 4.459, 14.651], [7.868, 8.053, 12.998], [8.52, 4.508, 9.005], [4.467, 0.709, 9.493], [1.906, 10.106, 6.837], [2.13, 1.106, 6.261], [8.863, 1.224, 11.432], [5.07, 1.144, 6.476], [5.334, 5.141, 7.493], [2.887, 9.334, 11.099], [3.468, 7.854, 11.366], [5.676, 1.084, 10.444], [7.887, 5.891, 9.537], [7.746, 10.481, 5.863], [3.649, 1.097, 5.677], [9.071, 6.394, 5.63], [5.401, 4.86, 9.974], [3.874, 4.783, 15.173], [9.815, 1.931, 7.362], [0.899, 1.515, 5.262], [0.041, 2.112, 14.751], [9.45, 4.824, 7.692], [9.256, 0.728, 8.301], [8.181, 7.773, 7.79], [7.981, 8.925, 5.423], [3.529, 5.396, 11.434], [5.621, 9.167, 12.419], [8.751, 1.072, 5.146], [10.402, 7.823, 15.131], [7.133, 8.178, 10.402], [1.134, 3.132, 9.781], [0.036, 6.363, 18.387], [7.054, 9.202, 23.425], [3.392, 5.229, 19.699], [8.804, 6.618, 22.326], [5.301, 1.366, 22.324], [1.961, 2.357, 18.732], [5.301, 6.615, 22.327], [8.796, 9.084, 20.015], [7.17, 5.13, 19.697], [1.971, 6.569, 20.149], [8.173, 5.492, 16.048], [2.691, 2.48, 14.112], [1.8, 10.497, 23.795], [8.721, 6.465, 20.22], [0.056, 5.209, 21.847], [8.732, 3.671, 16.884], [0.053, 9.204, 23.426], [1.801, 6.616, 22.331], [0.049, 10.458, 21.842], [1.877, 9.156, 19.59], [7.469, 9.034, 17.805], [3.55, 10.453, 21.84], [0.052, 3.952, 23.428], [7.053, 2.479, 22.036], [1.8, 2.802, 23.851], [5.278, 5.918, 20.054], [6.995, 10.053, 19.742], [8.795, 1.114, 20.195], [9.138, 7.254, 16.1], [8.803, 8.053, 23.853], [2.831, 5.862, 17.655], [5.301, 10.494, 23.796], [5.257, 2.065, 18.216], [0.053, 7.735, 22.036], [0.106, 1.515, 18.4], [1.83, 1.096, 20.269], [8.8, 10.495, 23.8], [3.677, 10.079, 19.794], [8.803, 1.367, 22.325], [3.552, 9.202, 23.424], [0.036, 10.306, 19.697], [1.802, 8.056, 23.854], [5.306, 8.994, 19.768], [7.563, 6.061, 17.932], [7.054, 10.452, 21.84], [3.551, 7.728, 22.038], [5.273, 1.061, 20.171], [1.306, 5.128, 15.296], [10.424, 8.995, 18.112], [5.535, 3.584, 14.668], [0.052, 2.486, 22.033], [8.638, 2.333, 18.543], [8.703, 1.238, 16.472], [7.053, 7.729, 22.037], [8.799, 5.244, 23.797], [1.563, 7.706, 18.09], [6.703, 3.369, 18.903], [5.222, 2.788, 16.391], [5.302, 2.802, 23.85], [3.548, 5.201, 21.844], [8.869, 7.692, 18.46], [3.836, 3.389, 18.945], [7.05, 5.203, 21.842], [3.551, 2.479, 22.036], [5.3, 5.244, 23.8], [3.551, 3.951, 23.427], [8.804, 2.803, 23.853], [1.799, 1.368, 22.322], [2.277, 0.439, 15.847], [5.302, 8.054, 23.851], [7.052, 3.95, 23.425], [1.802, 5.245, 23.807], [9.051, 3.98, 19.642], [5.206, 1.205, 13.379], [5.424, 3.83, 12.482], [0.654, 4.356, 12.172], [7.362, 9.986, 14.723], [3.206, 10.224, 12.414], [7.282, 10.325, 16.5], [0.174, 5.148, 13.675], [5.352, 0.177, 16.725], [2.081, 3.071, 16.694], [3.441, 0.893, 18.193], [2.602, 4.802, 16.23], [1.49, 4.059, 19.627], [7.066, 0.984, 18.255], [3.437, 8.812, 17.396], [4.234, 9.516, 14.707], [1.192, 7.875, 16.1], [6.519, 5.186, 15.109], [8.898, 2.602, 15.402], [7.749, 2.262, 11.929], [10.48, 5.171, 19.866], [1.712, 1.96, 15.244], [3.812, 10.04, 16.318], [5.992, 2.047, 11.903]]}, "structure_after_r2SCAN": {"cell_angstrom": [10.5, 10.5, 29.0], "elements": "Si O Si Si Si O O O O Si O O Si O O O O O Si O O Si O O Si Si O Si O Si O O O O Si O O Si O Si O O O Si Si O Si Si Si O Si O O O Si O O O O O O O O Si O O O O O Si O O O Hf Hf Hf Hf Hf Hf O Hf O Hf O O O O O Hf Hf O O O O Hf O O O Hf O O O O O Hf O O O O Hf Hf Hf Hf O O O O O O O O Hf O Hf O O O Hf O O O O Hf O O O O Hf O Hf O O Hf O O O O O O O Ga Ga O O O V O O O O O O V O Ga V V Ga", "tags": "111101100011101111100011001001100010010001111001001111000110010000110111121221211111212122211222211112121211212212112211112112211122112222221222111111111111111111111111", "positions_angstrom": [[8.496, 9.427, 13.531], [8.717, 10.4, 12.259], [6.631, 7.922, 11.902], [0.757, 7.82, 9.766], [8.864, 7.868, 6.305], [10.26, 1.944, 11.682], [1.44, 6.468, 10.324], [5.533, 2.681, 6.642], [7.373, 4.471, 6.002], [2.384, 2.802, 8.858], [0.166, 6.953, 13.59], [9.316, 3.951, 10.255], [5.138, 5.146, 11.509], [10.433, 10.126, 8.533], [3.539, 9.846, 9.735], [8.736, 1.046, 9.773], [9.675, 7.739, 9.902], [3.385, 1.888, 9.708], [8.18, 7.436, 9.369], [9.747, 3.645, 5.353], [7.304, 3.575, 8.446], [9.928, 2.061, 5.733], [5.969, 6.429, 12.057], [9.901, 9.246, 14.351], [4.35, 5.27, 8.762], [6.373, 3.944, 7.152], [1.262, 9.07, 10.711], [0.784, 9.171, 7.521], [3.167, 4.187, 8.643], [3.036, 6.619, 10.441], [7.541, 2.553, 14.418], [6.188, 0.344, 5.623], [8.029, 0.079, 7.469], [1.421, 7.861, 8.206], [0.139, 3.351, 10.971], [2.064, 2.247, 7.394], [4.922, 0.519, 7.976], [4.662, 10.154, 13.149], [10.311, 8.581, 6.384], [8.949, 4.845, 6.135], [3.718, 6.763, 8.841], [9.363, 4.445, 14.434], [7.913, 8.017, 12.907], [8.516, 4.511, 8.996], [4.411, 0.668, 9.471], [1.906, 10.106, 6.837], [2.13, 1.106, 6.261], [8.824, 1.256, 11.381], [5.07, 1.144, 6.476], [5.334, 5.141, 7.493], [2.821, 9.337, 11.069], [3.459, 7.881, 11.325], [5.619, 0.874, 10.48], [7.859, 5.879, 9.533], [7.746, 10.481, 5.863], [3.649, 1.097, 5.677], [9.071, 6.394, 5.63], [5.401, 4.845, 9.957], [3.964, 4.737, 14.95], [9.815, 1.931, 7.362], [0.899, 1.515, 5.262], [0.116, 2.086, 14.536], [9.45, 4.824, 7.692], [9.256, 0.728, 8.301], [8.181, 7.773, 7.79], [7.981, 8.925, 5.423], [3.536, 5.422, 11.429], [5.632, 9.118, 12.376], [8.751, 1.072, 5.146], [10.494, 7.837, 14.925], [7.104, 8.17, 10.352], [1.085, 3.037, 9.722], [0.121, 6.297, 18.128], [7.14, 9.11, 23.171], [3.487, 5.147, 19.448], [8.89, 6.526, 22.072], [5.388, 1.274, 22.069], [2.033, 2.289, 18.477], [5.388, 6.524, 22.073], [8.883, 9.015, 19.79], [7.261, 5.064, 19.444], [2.036, 6.463, 19.908], [8.274, 5.473, 15.829], [2.748, 2.439, 13.861], [1.887, 10.405, 23.54], [8.81, 6.396, 19.975], [0.143, 5.118, 21.592], [8.868, 3.661, 16.677], [0.14, 9.113, 23.172], [1.888, 6.524, 22.076], [0.136, 10.367, 21.587], [1.932, 9.064, 19.403], [7.539, 8.964, 17.595], [3.637, 10.362, 21.585], [0.139, 3.861, 23.173], [7.14, 2.388, 21.781], [1.887, 2.711, 23.597], [5.365, 5.839, 19.81], [7.074, 9.974, 19.508], [8.88, 1.047, 19.949], [9.248, 7.226, 15.884], [8.89, 7.962, 23.599], [2.939, 5.813, 17.423], [5.388, 10.403, 23.542], [5.347, 1.997, 18.006], [0.14, 7.643, 21.781], [0.193, 1.45, 18.162], [1.932, 1.021, 20.01], [8.887, 10.404, 23.546], [3.744, 9.98, 19.537], [8.89, 1.275, 22.071], [3.639, 9.111, 23.17], [0.116, 10.239, 19.453], [1.889, 7.964, 23.6], [5.392, 8.918, 19.559], [7.645, 6.018, 17.701], [7.141, 10.361, 21.586], [3.638, 7.637, 21.784], [5.348, 0.971, 19.916], [1.4, 5.158, 15.095], [10.506, 8.938, 17.879], [5.64, 3.529, 14.503], [0.138, 2.395, 21.778], [8.736, 2.283, 18.307], [8.793, 1.226, 16.261], [7.14, 7.637, 21.782], [8.886, 5.153, 23.543], [1.643, 7.655, 17.86], [6.804, 3.304, 18.651], [5.252, 2.715, 16.193], [5.389, 2.711, 23.596], [3.635, 5.11, 21.59], [8.95, 7.635, 18.227], [3.92, 3.307, 18.726], [7.136, 5.111, 21.588], [3.638, 2.388, 21.782], [5.387, 5.152, 23.546], [3.638, 3.859, 23.173], [8.89, 2.712, 23.599], [1.886, 1.276, 22.068], [2.36, 0.423, 15.671], [5.389, 7.962, 23.596], [7.139, 3.859, 23.171], [1.889, 5.154, 23.552], [9.147, 3.924, 19.403], [5.243, 1.169, 13.331], [5.399, 3.781, 12.39], [0.79, 4.316, 12.064], [7.392, 9.96, 14.585], [3.221, 10.234, 12.359], [7.368, 10.306, 16.337], [0.266, 5.184, 13.494], [5.428, 0.118, 16.582], [2.162, 3.042, 16.444], [3.506, 0.815, 17.936], [2.694, 4.765, 16.0], [1.572, 3.982, 19.367], [7.17, 0.922, 18.03], [3.521, 8.764, 17.304], [4.262, 9.471, 14.619], [1.295, 7.887, 15.878], [6.605, 5.135, 14.946], [9.003, 2.6, 15.197], [7.69, 2.292, 11.818], [10.585, 5.115, 19.613], [1.789, 1.916, 15.005], [3.868, 10.016, 16.219], [5.949, 1.999, 11.803]]}, "run_times": ["melt and quench of 2 cells with the learned potential PET-MAD, 64 runs (168 atoms): 2,579 to 6,578 s each on 4 vCPUs (AMD EPYC, Intel Xeon).", "r²SCAN relaxation, 128 runs (168 atoms): 126 to 1,663 s each on 16 vCPUs (AMD EPYC, Intel Xeon).", "HSE06 single point, 4 runs (168 atoms): 616 to 1,709 s each on 16 vCPUs (AMD EPYC, Intel Xeon)."]}